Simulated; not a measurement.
{"formula": "CsK(SH)2", "space_group": "Pm", "property": "refractive index and optical absorption", "method": {"name": "r²SCAN+rVV10 by independent particles, moved to HSE06's gap, without excitons, local fields, phonons or spin–orbit coupling", "program": "dft", "known_error": "In our tests on 54 crystals with direct gaps over 1.2 eV, it missed the refractive index measured below the gap by 3% on average, while Abbe numbers were about a quarter too high, and absorption near the edge was often only half the measured."}, "notes": ["The remaining notes are on the crystal's structure and ground state.", "The gap in r²SCAN+rVV10 is typically 20 to 30% too narrow, by our tests."], "structure": {"cell": {"a": 4.536, "b": 5.198, "c": 6.94, "beta": 101.64}, "sites": [["Cs", "1a", 0, 0, 0], ["K", "1b", 0.4523, 0.5, 0.5235], ["H", "1a", 0.7085, 0, 0.3583], ["H", "1b", 0.7731, 0.5, 0.1628], ["S", "1a", 0.9518, 0, 0.5059], ["S", "1b", 0.5, 0.5, 0.0432]], "relaxed_in": "r²SCAN+rVV10", "starting_structure": "a calculated one from the Open Quantum Materials Database"}, "values": {"refractive_index_at_long_wavelengths": 1.7, "electronic_permittivity": 2.89, "refractive_index_at_589_nm": 1.74, "refractive_index_at_589_nm_by_polarisation": {"at 31° from a": 1.73, "at 20° from c": 1.74, "along b": 1.74}, "birefringence_at_long_wavelengths": 0.007, "birefringence_at_589_nm": 0.015, "abbe_number": 27, "onset_of_direct_absorption_at_1_per_μm_eV": 4.26, "onset_above_band_gap_eV": 0.05, "onset_of_direct_absorption_at_10_per_μm_eV": 5.06, "direct_absorption_at_589_nm_per_μm": 0, "efficiency_of_an_ideal_solar_cell_0.5_μm_thick_by_direct_absorption_percent": 0.0}, "ground_state": {"method": "r²SCAN+rVV10", "program": "dft", "energy_above_hull_meV_per_atom": 46, "magnetic_order": "none"}, "notes_on_the_results": {"notes": ["Every transition is moved up by 0.68 eV, which makes the least direct gap 4.20 eV, as in HSE06. That is also its band gap.", "The transition across r²SCAN+rVV10's least direct gap, at Γ, is allowed: its Kane energy 2|p|²/m is 2.33 eV, as a mean over polarisations. That is summed over the 2 transitions within about 0.03 eV of the lowest.", "Some polarisation reaches 1 per μm at 4.22 eV, and at 4.77 eV all of them do, a spread of 0.55 eV. The first polarisation lies along b and the last at 44° from a, 90° apart.", "Up to 11 eV, the mean ε₂, smoothed by 0.1 eV, has peaks of 2.6 at 6.1 eV and 4.8 at 9.4 eV.", "The onsets share the error of HSE06's gap. In our tests on crystals other than halides to which it gave 4 to 6 eV, HSE06 missed 14 measured band gaps by 0.4 eV on average, nearly always too narrow, and 28 edges of absorption by as much, either way."]}, "run_times": {"this_property": ["HSE06 single point with band energies (6 atoms, 30 k-points, bands at 7 k-points): 6 s on 16 vCPUs (AMD EPYC).", "r²SCAN+rVV10 single point with independent-particle optics (6 atoms, 96 k-points, 46 bands, k·p interpolation between the k-points): 23 s on 4 vCPUs (Intel Xeon).", "r²SCAN+rVV10 single point with independent-particle optics (6 atoms, 96 k-points, 1 k-point for the optics, 15 empty bands): 17 s on 4 vCPUs (Intel Xeon).", "Together these used 4.3 vCPU-minutes."]}}